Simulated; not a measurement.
{"formula": "K2ZrTiO5", "space_group": "Cmc2_1", "property": "spin–orbit splittings at the band edges", "method": {"name": "r²SCAN with spin–orbit coupling", "program": "dft", "known_error": "In our tests on 11 semiconductors with no atom heavier than tellurium, r²SCAN's split-off energies were typically 5% under the measured ones (in Carrier and Wei, arXiv:cond-mat/0403409), while its gaps are usually too narrow, and its spin splittings have had only one test against measurement (Sakano et al., arXiv:1205.3005)."}, "notes": ["The bands, and so the gap, were made self-consistent with spin–orbit coupling, with no atom moved.", "Coordinates of k are in the reciprocal axes of the conventional cell.", "The remaining notes are on the crystal's structure and ground state.", "In a wide-gap oxide of Ti, V, Nb, Ta, Mo or W, the gap in r²SCAN is typically 0 to 15% below the measured edge of absorption, by our tests."], "structure": {"cell": {"a": 3.311, "b": 12.78, "c": 12.997}, "sites": [["K", "4a", 0, 0.0736, 0], ["K", "4a", 0, 0.1688, 0.3819], ["Zr", "4a", 0, 0.2229, 0.6493], ["Ti", "4a", 0, 0.4809, 0.2327], ["O", "4a", 0, 0.0486, 0.6635], ["O", "4a", 0, 0.2754, 0.0473], ["O", "4a", 0, 0.3181, 0.2477], ["O", "4a", 0, 0.3757, 0.6831], ["O", "4a", 0, 0.4936, 0.863]], "relaxed_in": "r²SCAN", "starting_structure": "a calculated one from the Alexandria database"}, "values": {"r²SCAN_gap_without_the_coupling_eV": 4.05, "r²SCAN_gap_with_the_coupling_eV": 4.04, "valence_top_at": "near k = (0.14, 0, 0)", "conduction_bottom_at": "near k = (0.14, 0, 0)", "valence_spin_splitting_meV": 7, "conduction_spin_splitting_meV": 6}, "ground_state": {"method": "r²SCAN", "program": "dft", "energy_above_hull_meV_per_atom": 60, "magnetic_order": "none"}, "notes_on_the_results": {"notes": ["Without the coupling, neither edge is a threefold level that lies clear of the other bands, so no split-off energy is given.", "Spins at the valence edge: the band's two branches lie 6.5 meV apart. The edge is a valley away from the k-points at which time reversal makes them meet, so it has no linear coefficient.", "Spins at the conduction edge: the band's two branches lie 6.0 meV apart. The edge is a valley away from the k-points at which time reversal makes them meet, so it has no linear coefficient."]}, "run_times": {"this_property": ["r²SCAN+SOC single point with band energies (18 atoms, 48 k-points, with a search for the band edges over many further k-points): 31 s on 16 vCPUs (AMD EPYC)."]}}